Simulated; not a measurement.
{"formula": "Co2ZrSn", "space_group": "Fm-3m", "property": "magnetic moments under pressure", "method": {"name": "r²SCAN, from cells of slightly less and more volume with the shape and atoms relaxed, at 0 K", "program": "dft", "known_error": "In our tests of r²SCAN on three strongly magnetic metals, the net moment's fall with pressure was within 12% of the measured one in two of them, but three times too small in YFe₂, and in 29 crystals whose d ln m/d ln V was 1 or more, another meta-GGA found no magnetic order in half, and typically differed by a factor of two in the rest."}, "notes": ["The values leave out spin–orbit coupling.", "The remaining notes are on the crystal's structure and ground state.", "r²SCAN can give a metal moments that are too large, or that the real one lacks, and can choose the wrong order."], "values": {"log_moment_slope_with_log_volume": 1.19, "hydrostatic_bulk_modulus_GPa": 161}, "structure": {"cell": {"a": 6.261}, "sites": [["Co", "8c", 0.25, 0.25, 0.25], ["Zr", "4a", 0, 0, 0], ["Sn", "4b", 0.5, 0.5, 0.5]], "relaxed_in": "r²SCAN", "starting_structure": "a measured one from the Crystallography Open Database"}, "ground_state": {"method": "r²SCAN", "program": "dft", "energy_above_hull_meV_per_atom": 0, "magnetic_order": "ferromagnetic"}, "notes_on_the_results": {"notes": ["With 2% less and more volume (steps of 0.02 in ln V), and the shape and atoms relaxed, in the same magnetic order, the pressure changes by +3.37 and −3.07 GPa, which is a bulk modulus of 161 GPa.", "The integral of the spin density's size, which is 0.77 μB per atom, changes by −2.33% when squeezed and by +2.42% when stretched, so d ln m/d ln V is 1.19. The net moment doesn't change."]}, "run_times": {"this_property": ["r²SCAN relaxation in a fixed cell, 3 runs (4 atoms, 15×15×15 k-mesh, spin-polarised, 1 step): 16 to 24 s each on 16 vCPUs, summing to 58 s."]}}